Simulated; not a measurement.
{"formula": "Ba2RuO5(OH)", "space_group": "Cm", "property": "Bader charges", "method": {"name": "r²SCAN, with Bader's analysis of the density", "program": "our DFT code", "known_error": "In our tests on over 100 crystals, our DFT code's and VASP's mean charges of an element differed by 0.01 e in the median, and by about 0.3 e at most, in perchlorates, where our DFT code's match a calculation with all the electrons."}, "notes": ["Sites are numbered by element in the order of the structure's list, and are given only where an element's atoms differ by 0.05 e or more.", "A Bader charge is not an oxidation state: in a salt it's usually smaller, and in an alloy it also counts how the atoms share the space.", "Our own script averages the atoms' charges, and gives any maximum of the density on a bond between two like atoms of a non-metal or metalloid to those atoms.", "The remaining notes are on the crystal's structure and ground state.", "r²SCAN can choose the wrong magnetic order, or give one to a crystal that really has none."], "caution": "The crystal's structure or ground state is in some doubt; see the notes after the results.", "structure": {"cell": {"a": 8.009, "b": 8.941, "c": 5.482, "beta": 133.36}, "sites": [["Ba", "4b", 0, 0.2383, 0], ["Ru", "2a", 0.4962, 0, 0.4972], ["O", "2a", 0.2482, 0, 0.4412], ["O", "2a", 0.3758, 0, 0.0773], ["O", "2a", 0.7207, 0, 0.9507], ["O", "2a", 0.819, 0, 0.6008], ["O", "4b", 0.003, 0.2877, 0.498], ["H", "2a", 0.8191, 0, 0.4242]], "relaxed_in": "r²SCAN", "starting_structure": "a calculated one from the Alexandria database"}, "values": {"mean_charges_e": {"Ba": 1.64, "Ru": 2.33, "O": -1.03, "H": 0.57}, "charges_of_unlike_sites_e": {"O1": -0.91, "O2": -0.9, "O3": -0.95, "O4": -1.25, "O5": -1.08}, "mean_basin_volumes_Å3": {"Ba": 22.9, "Ru": 8.9, "O": 14.3, "H": 2.5}}, "ground_state": {"method": "r²SCAN", "program": "our DFT code", "energy_above_hull_meV_per_atom": 29, "magnetic_order": "antiferromagnetic"}, "notes_on_the_results": {"notes": ["The remaining notes are on the crystal's structure and ground state.", "Without a U, the gap in r²SCAN of a compound with moments on an open d shell can be several times too narrow.", "The ground state leaves out spin–orbit coupling, which is strong on Ru, and can change or remove the moments, and with them the order and any gap."]}, "run_times": {"this_property": ["Our DFT code, r²SCAN single point with Bader charges (20 atoms, 300 k-points, spin-polarised): 2.6 min on 16 vCPUs (Intel Xeon)."]}}